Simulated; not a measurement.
{"formula": "K2LiAlP2", "space_group": "Ibam", "property": "doping limits", "method": {"name": "r²SCAN supercells of the charged native defects, at one k-point, corrected for their size, and set against HSE06's band edges", "program": "VASP 6.6.1, with our DFT code for the band edges and the permittivity, and pydefect 0.10.1 for the correction", "known_error": "Where two crystals' limits differed by 0.75 eV or more, the one with the lower value had reached the higher measured carrier density in 26 of 26 p-type pairs, mostly against three oxides, and 36 of 47 n-type ones, and in wide gaps the limits can be too hopeful by 0.7 eV or more."}, "notes": ["The limits are from vacancies of K, Li, Al and P; interstitial K, Li, Al and P; the antisites P on K, P on Li, P on Al, K on P, Li on P, Al on K, Al on Li, Li on Al and Al on P. Net charges are in brackets, with any spin. With its electrons paired, each is taken at its usual charges, or, if it has none, at growing charges of both signs, up to one that is too great for it, and beyond 4 only as far as its ions' full charges lead. Unpaired electrons are tried where one of those states has a level for them. A listed state needn't be the defect's stable one anywhere in the gap, and at a high charge may include carriers that the host traps beside it. The supercell has 60 atoms, and its images lie 12.1 Å apart. There, at one mean-value k-point, away from Γ, VASP relaxed 106 defect structures with PBEsol, and then, with r²SCAN, each defect's best at each charge that it held. A relaxation stops, often at its first step in the second functional, once it is predicted to gain under 4 meV more in the first or 8 meV in the second, and that gain is counted. One that runs out of steps may have up to 50 meV left. The size correction (after Kumagai and Oba) uses a static permittivity of 8.3 to 11.1 by axis.", "A limit is the Fermi level at which the first of these native defects costs nothing, and says nothing of whether a dopant dissolves or is shallow.", "The remaining notes are on the crystal's structure and ground state.", "The gap in r²SCAN is typically 20 to 30% too narrow, by our tests."], "values": {"host_band_gap_eV": 2.64, "p_type_limit_above_valence_band_eV": 0.0, "n_type_limit_below_conduction_band_eV": 0.4, "growth_for_these_limits": "the best for each doping"}, "structure": {"cell": {"a": 6.145, "b": 14.741, "c": 6.092}, "sites": [["K", "8j", 0.2265, 0.1741, 0], ["Li", "4a", 0, 0, 0.25], ["Al", "4b", 0.5, 0, 0.25], ["P", "8j", 0.2207, 0.4114, 0]], "relaxed_in": "r²SCAN", "starting_structure": "a calculated one from the Materials Project"}, "ground_state": {"method": "r²SCAN", "program": "our DFT code", "energy_above_hull_meV_per_atom": 0, "magnetic_order": "none"}, "notes_on_the_results": {"notes": ["Aligned by the mean electrostatic potential, HSE06's valence-band top lies 0.31 eV below r²SCAN's, and its conduction-band bottom 0.05 eV above r²SCAN's, whose gap is 2.28 eV with the supercell's settings. The chemical potentials are bounded by the crystal's competing phases, calculated in our DFT code with r²SCAN at 0 K. Any lower form of its own formula is ignored.", "p-type limit: 0.00 eV, counted from the valence-band top into the gap, and so inside the band. Only with the Fermi level there would Al on Li (2+) cost nothing. In a gap this wide, the error in that edge leaves it open whether p-type doping is hindered. This is in the growth that favours p-type doping most, with chemical potentials, counted from the elements at 0 K, of −0.21 eV for K, −0.75 eV for Li, −1.68 eV for Al and −0.95 eV for P, in equilibrium with solid Li₃P from the Materials Project, solid K₅P₄ (structure by analogy) and solid KLi₂P (structure by analogy). The limit depends on how stable solid K₅P₄ and solid KLi₂P really are, for which only a predicted structure was used.", "In that growth, with the Fermi level at the valence-band top, the formation energies, in the order in which the donors would pin it, are 0.00 eV for Al on Li (2+), 0.07 eV for P on Al (2+), 0.99 eV for the P vacancy (3+), 0.83 eV for the P vacancy (2+, spin 1/2), 2.09 eV for P on Li (4+), 1.60 eV for interstitial Al (3+), 0.60 eV for interstitial Li (+), 2.48 eV for K on P (4+), 1.90 eV for Li on P (3+, spin 1/2), 2.57 eV for Li on P (4+), 1.95 eV for P on Li (3+, spin 1/2), 2.14 eV for K on P (3+, spin 1/2), 1.71 eV for interstitial P (2+, spin 1/2), 1.81 eV for P on Li (2+), 1.82 eV for Li on P (2+), 2.78 eV for interstitial P (3+), 0.96 eV for interstitial K (+), 1.01 eV for P on Al (+, spin 1/2), 2.22 eV for K on P (2+), 1.21 eV for the P vacancy (+), 2.51 eV for Al on K (2+), 3.14 eV for interstitial Al (2+, spin 1/2), 1.74 eV for interstitial P (+), 1.86 eV for Al on Li (+, spin 1/2), 2.17 eV for P on K (+, spin 1/2), 2.45 eV for P on Li (+, spin 1/2), 2.76 eV for Li on P (+, spin 1/2), 2.91 eV for Al on K (+, spin 1/2) and 3.42 eV for K on P (+, spin 1/2). Where a defect costs more at a greater charge, by these energies it never takes that charge with the Fermi level in the gap. Al on Li (2+) has 4 P at 2.47 Å, 2 Li at 3.11 Å and 2 Al at 3.11 Å, where Li had 4 P at 2.64 Å, 2 Li at 3.05 Å and 2 Al at 3.07 Å.", "n-type limit: 0.40 eV, counted from the conduction-band bottom into the gap. With the Fermi level there, the K vacancy (−), the Li vacancy (−) and Li on Al (2−) cost nothing. This is in the growth that favours n-type doping most, with chemical potentials, counted from the elements at 0 K, of −0.02 eV for K, −0.63 eV for Li, 0.00 eV for Al and −2.04 eV for P, in equilibrium with elemental Al.", "In that growth, with the Fermi level at the conduction-band bottom, the formation energies, in the order in which the acceptors would pin it, are −0.40 eV for the K vacancy (−), −0.40 eV for the Li vacancy (−), −0.79 eV for Li on Al (2−), 0.30 eV for the Al vacancy (3−), 0.61 eV for Al on P (2−), 1.73 eV for P on K (4−), 2.03 eV for P on K (3−, spin 1/2), 1.36 eV for the Al vacancy (2−, spin 1/2), 0.83 eV for Al on P (−, spin 1/2), 3.21 eV for Li on P (3−, spin 1/2), 2.14 eV for P on K (2−), 3.21 eV for the P vacancy (3−), 4.35 eV for Li on P (4−), 2.24 eV for the P vacancy (2−, spin 1/2), 2.24 eV for P on Li (2−), 3.62 eV for interstitial P (3−), 4.86 eV for P on Li (4−), 1.25 eV for Li on Al (−, spin 1/2), 2.57 eV for Li on P (2−, spin 1), 1.91 eV for the P vacancy (−, spin 1), 4.56 eV for K on P (2−), 2.37 eV for interstitial P (−), 2.54 eV for Li on P (−, spin 1/2), 3.00 eV for P on K (−, spin 1/2), 3.14 eV for P on Li (−, spin 1/2) and 4.09 eV for K on P (−, spin 1/2). Where a defect costs more at a greater charge, by these energies it never takes that charge with the Fermi level in the gap. Around the K vacancy (−), its 2 nearest Li (at first 3.29 Å away) move about 0.15 Å inwards, its 6 nearest P (at first 3.29 to 3.89 Å away) move about 0.05 Å outwards, its 2 nearest Al (at first 3.43 Å away) move about 0.05 Å inwards, and its 4 nearest K (at first 3.80 Å away) move about 0.2 Å inwards.", "HSE06 often falls short in a gap this wide. DD-RSH-CAM, a hybrid whose exact exchange follows the crystal's screening in r²SCAN, puts the band edges 3.1 eV apart, by our DFT code and without spin–orbit coupling. With its edges in place of HSE06's, the same defects would give a p-type limit of 0.23 eV and an n-type limit of 0.63 eV. In our tests on four oxides and nitrides, published n-type limits lay within about 0.2 eV of DD-RSH-CAM's, and three p-type ones between the two hybrids'.", "P on K (2+), P on K (4+) and P on K (3+) are left out, since each doesn't hold that charge here, and takes electrons from the valence band or from distant atoms. Interstitial P (2−), P on Li (3−), K on P (4−) and K on P (3−) are left out, since each doesn't hold that charge here, and gives electrons to the conduction band or to distant atoms. Whether a defect holds a charge was tested only in PBEsol or r²SCAN, so a state that is left out might be held with the Fermi level between r²SCAN's band edge and HSE06's. The p-type limit lies beyond r²SCAN's own band edge, so such a state could pin the Fermi level sooner. A hole or an electron in a wide orbital that is made of a band's own states is taken to move with that band's edge from r²SCAN to HSE06. The formation energies above include that change, which is 0.21 eV for the P vacancy (3−), 0.05 eV for the P vacancy (2−, spin 1/2) and 0.31 eV for Li on Al (−, spin 1/2)."]}, "run_times": {"this_property": ["Our DFT code, r²SCAN single point (12 atoms, 32 k-points): 4 s on 4 vCPUs (AMD EPYC).", "Our DFT code, HSE06 single point with band energies (12 atoms, 32 k-points, bands at 8 k-points): 2.7 min on 16 vCPUs (Intel Xeon).", "Our DFT code, r²SCAN single point with band energies (12 atoms, 64 k-points, bands at 4 k-points): 10 s on 4 vCPUs (Intel Xeon).", "Our DFT code, r²SCAN DFPT Γ-point phonons, permittivity and Born charges with their ground state (12 atoms, 64 k-points, further k-points of its own for the field's response): 33 s on 4 vCPUs (AMD EPYC).", "pydefect, finite-size charge corrections, 165 runs: 1 to 4 s each on 4 vCPUs, summing to 7.1 min.", "Our DFT code, r²SCAN DFPT permittivity and Born charges with their ground state (12 atoms, 64 k-points, further k-points of its own for the field's response): 10 s on 16 vCPUs (AMD EPYC).", "Our DFT code, RPA@r²SCAN dielectric matrix at one q-point with its ground state (12 atoms, 4 k-points, 1,151 empty bands, 150 eV screening cutoff): 56 s on 16 vCPUs (Intel Xeon).", "Our DFT code, DD-RSH-CAM single point (12 atoms, 32 k-points): 65 s on 16 vCPUs (Intel Xeon).", "Our DFT code, DD-RSH-CAM's screened stand-in single point with band energies (12 atoms, 32 k-points, bands at 8 k-points): 1.7 min on 16 vCPUs (Intel Xeon).", "Its runs, timed or not, include those on the perfect crystal, and any on an element, but not those behind its hull of competing phases."]}}